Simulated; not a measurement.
{"formula": "Ge2TeSe", "space_group": "R3m", "property": "point defect", "of": {"defect": "Nd on Ge's site", "site": ["Ge", "3a", 0, 0, 0.17]}, "method": {"name": "HSE06 supercell at one k-point, with the atoms held where r²SCAN+rVV10 left them after a search in PBEsol, and corrected for its size, with the 4f electrons of Nd held in the core, as many as Nd³⁺ has", "program": "VASP 6.6.1, with our DFT code for the band gap and the permittivities, our DFT code for the step to the valence-band top, and pydefect 0.10.1 for the correction", "known_error": "This sort of defect wasn't checked systematically, but donors' levels deeper than 0.1 eV were 0.3 eV from measured ones on average, and anion vacancies' 0.5 eV; any level at which the 4f shell of Nd gains or loses an electron is missing, and so is any charge that needs one. Any check of this hybrid's levels against measurement, here or in the notes, used r²SCAN's step from the supercell's highest filled level to the valence-band top. None was repeated with the hybrid's own step, which is used here. That step is calculated in our DFT code, and is taken to be the same in VASP. At its one k-point the perfect supercell has relaxed to a structure that differs by 0.08 Å (root mean square) from the crystal's own cell. The band edges are that cell's, and the supercell's may differ, so the levels' places in the gap are less sure."}, "notes": ["Charges from +1 to −3 were calculated, in a supercell of 48 atoms whose images lie 11.4 Å apart. There, at one mean-value k-point, away from Γ, VASP relaxed 18 defect structures with PBEsol, and then, with r²SCAN+rVV10, the best at each charge that the defect held. A relaxation stops, often at its first step in the second functional, once it is predicted to gain under 4 meV more in the first or 8 meV in the second, and that gain is counted. One that runs out of steps may have up to 50 meV left. The size correction (after Kumagai and Oba) uses a static permittivity of 16 to 26 by axis. Of two sites it is on the one that is lowest at a charge of +1, by 0.12 eV in PBEsol. Its other charges were started only there, and on another site its levels may differ.", "This Nd has its usual valence at a charge of +1, so at −1 and −3 the last electrons may be trapped on the host's atoms beside it. Only the nearest neighbours are listed, so longer bonds may be left out.", "The remaining notes are on the crystal's structure and ground state.", "With spin–orbit coupling a gap in r²SCAN+rVV10 is usually too narrow, so it needn't be nearer the real one than the gap without."], "caution": "Some of these results are doubtful; see the notes after them.", "structure": {"cell": {"a": 3.941, "c": 23.933}, "sites": [["Ge", "3a", 0, 0, 0], ["Ge", "3a", 0, 0, 0.17], ["Te", "3a", 0, 0, 0.5681], ["Se", "3a", 0, 0, 0.3864]], "relaxed_in": "r²SCAN+rVV10", "starting_structure": "a calculated one from the Alexandria database"}, "values": {"host_band_gap_eV": 0.45, "stable_charges": [1, -1, -3], "transition_levels": [{"charges": "+1/-1", "above_valence_band_eV": 0.12, "below_conduction_band_eV": 0.34}, {"charges": "-1/-3", "above_valence_band_eV": 0.27, "below_conduction_band_eV": 0.18}]}, "ground_state": {"method": "r²SCAN+rVV10", "program": "our DFT code", "energy_above_hull_meV_per_atom": 85, "magnetic_order": "none"}, "notes_on_the_results": {"notes": ["VASP then ran HSE06 on five of the defect's structures and on the perfect cell, with the atoms held. Those are the states that were stable in r²SCAN or might become so, and the hybrid hasn't tested any other charge. The valence-band top is the perfect cell's highest level, moved by HSE06's own step from its k-point to the true top, and the gap of 0.5 eV is HSE06's by our DFT code. These values leave out spin–orbit coupling, which narrows the ground state's gap by 0.14 eV. The step from the perfect cell's highest filled level to the valence-band top is 0.51 eV, by two HSE06 runs in our DFT code on r²SCAN+rVV10's structures: the perfect supercell at its one k-point, and the crystal's own cell on a k-mesh. Having only one k-point shifts that level, usually downwards through the exact exchange, and counting the step from it cancels that error.", "As the Fermi level rises through the gap, the defect's charge goes from +1 to −1, then −3. (+1/−1) lies 0.12 eV above the valence-band top and 0.34 eV below the conduction-band bottom. It takes more than one electron at once (negative U), and there the charge 0 lies 0.11 eV higher by a hydrogen-like estimate. (−1/−3) lies 0.27 eV above the valence-band top and 0.18 eV below the conduction-band bottom. It takes more than one electron at once (negative U), and there the charge −2 lies 0.17 eV higher by a hydrogen-like estimate.", "Counting from the valence-band top, the study from r²SCAN+rVV10's energies, in the same gap, has (+1/−1) at 0.09 eV; (−1/−3) at 0.24 eV.", "At a charge of +1, it has 3 Se at 3.01 Å, 3 Te at 3.19 to 3.23 Å and 1 Ge at 3.48 Å, where Ge had 3 Te at 2.75 Å, and lies 0.7 Å off the site. At a charge of −1, it has 3 Se at 3.04 Å, 3 Te at 3.15 to 3.26 Å and 3 Ge at 3.26 to 3.50 Å, where Ge had 3 Te at 2.75 Å, and lies 0.7 Å off the site, and 2 Ge atoms have moved 0.7 to 0.8 Å towards the defect's site. At a charge of −3, it has 3 Se at 3.03 to 3.09 Å, 3 Te at 3.16 to 3.21 Å and 5 Ge at 3.29 to 3.65 Å, where Ge had 3 Te at 2.75 Å, and lies 0.8 Å off the site, and 4 Ge atoms have moved 0.8 Å towards the defect's site.", "The 4f electrons of Nd are held in the core, so any band edge, level or trapping that they would bring is left out. That near the conduction-band bottom, and at so high a charge, (−1/−3) may not lie in the gap at all, given the error of the correction for the cell's size.", "The remaining notes are on the crystal's structure and ground state.", "Another structure of this formula, one from the Materials Project in space group R-3m, whose strongest bonds, judged by their lengths, form a three-dimensional network, lies 11 meV per atom below the crystal.", "In r²SCAN+rVV10, a gap as narrow as this crystal's is often half the real one, or less."]}, "run_times": {"this_property": ["Our DFT code, r²SCAN single point, 2 runs (4 atoms): 5 s (100 k-points) and 7 s (432 k-points) on 4 vCPUs (AMD EPYC).", "Our DFT code, r²SCAN single point with band energies, 6 runs (4 atoms, 256 k-points): from 6 s (bands at 23 k-points) to 10 s (bands at 152 k-points) on 4 vCPUs (AMD EPYC), summing to 45 s.", "Our DFT code, HSE06 single point with band energies (4 atoms, 196 k-points, bands at 6 k-points): 80 s on 16 vCPUs (AMD EPYC).", "Our DFT code, r²SCAN DFPT Γ-point phonons, permittivity and Born charges with their ground state (4 atoms, 256 k-points, 864-point k-mesh for the density and further k-points of its own for the field's response): 37 s on 16 vCPUs (AMD EPYC).", "pydefect, finite-size charge corrections, 23 runs: 2 to 3 s each on 4 vCPUs (AMD EPYC), summing to 62 s.", "Our DFT code, HSE06 single point of the perfect supercell for the step to the valence-band top (48 atoms, 1 k-point): 19 s on 16 vCPUs (Intel Xeon).", "Our DFT code, HSE06 single point with band edges for the step to the valence-band top (4 atoms, 256 k-points): 14 s on 16 vCPUs (Intel Xeon).", "Its runs, timed or not, include those on the perfect crystal, and the semilocal search for the defect's structures."]}}